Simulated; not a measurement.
{"formula": "CuInCr4Se8", "space_group": "F-43m", "property": "pair of antisites", "of": {"defect": "Cu and In on each other's sites", "charge": 0}, "method": {"name": "r²SCAN supercell, relaxed in a fixed cell", "program": "dft", "known_error": "It wasn't checked against measurement; in our tests larger cells changed it by up to 0.52 eV, and may change it by more where the two atoms aren't neighbours or leave their sites."}, "notes": ["Two nearby atoms of unlike elements, from among Cr, Cu and In, were exchanged in a ferromagnetic supercell of 70 atoms that repeats every 10.6 Å, and all atoms were relaxed in the fixed cell.", "This functional tends to spread electrons that may really be localised, with a distortion and a deep level, and no starting structure was made to localise a single one.", "Only the neutral defect was calculated, though in a crystal with a gap a charged one may cost less.", "The remaining notes are on the crystal's structure and ground state.", "r²SCAN can choose the wrong magnetic order, or give one to a crystal that really has none."], "caution": "The crystal's structure or ground state is in some doubt; see the notes after the results.", "structure": {"cell": {"a": 10.637}, "sites": [["Cu", "4a", 0, 0, 0], ["In", "4c", 0.25, 0.25, 0.25], ["Cr", "16e", 0.6295, 0.6295, 0.6295], ["Se", "16e", 0.3892, 0.3892, 0.3892], ["Se", "16e", 0.8667, 0.8667, 0.8667]], "relaxed_in": "r²SCAN", "starting_structure": "a calculated one from the Materials Project"}, "values": {"energy_to_exchange_two_nearby_atoms_eV": 0.48}, "ground_state": {"method": "r²SCAN", "program": "dft", "energy_above_hull_meV_per_atom": 0, "magnetic_order": "ferromagnetic"}, "notes_on_the_results": {"notes": ["The cheapest pair is Cu–In (4.61 Å), whose exchange takes 0.48 eV.", "The mean distance to the atoms that were nearest to each site goes from 2.46 to 2.58 Å with In on Cu's site (4 Se) and from 2.56 to 2.43 Å with Cu on In's site (4 Se).", "The crystal's gap in r²SCAN is 0.13 eV, and the swap leaves 2.0 electrons in the conduction band or near it. Electrons or holes crowd the band of so small a cell, and an estimate of that, 0.03 eV, has been taken off the energy. Even so, the swap's energy can lie 0.5 eV from a lone one's.", "A learned potential (PET-OMat) gave DFT its first guesses, and found no other low minimum by pushing the atoms around this pair, leaving aside any in which it goes back. Also relaxed: Cr–In (4.42 Å), 0.70 eV higher. A further pair was relaxed only with that potential, which puts Cr–Cu (4.40 Å) higher, though it can misrank them.", "The remaining notes are on the crystal's structure and ground state.", "The gap depends on the magnetic order: on the k-points of the final runs in r²SCAN, an order with opposed spins at +7.5 meV per Cr has a gap about 0.6 eV wider than the given order's.", "Calculated moments can open a gap as narrow as this crystal's in one that is really a metal, as r²SCAN's do in TaSe₂, though a real gap may also be wider."]}, "run_times": {"this_property": ["The learned potential PET-OMat, relaxations of a supercell with an antisite pair (70 atoms, 3 defect positions): 51 s on 16 vCPUs (AMD EPYC).", "r²SCAN relaxation in a fixed cell, 3 runs (70 atoms, 3×3×3 k-mesh, spin-polarised): from 5.0 min (4 steps) to 5.7 min (5 steps) on 16 vCPUs (AMD EPYC), summing to 16 min.", "r²SCAN single point, 6 runs (70 atoms, spin-polarised): from 3.4 min (3×3×3 k-mesh) to 4.3 min (45 k-points) on 16 vCPUs (AMD EPYC), summing to 23 min.", "r²SCAN single point, 2 runs (14 atoms, spin-polarised): 46 s (135 k-points) and 71 s (225 k-points) on 4 vCPUs (AMD EPYC).", "Together these used 11 vCPU-hours.", "Its runs, timed or not, include those on the perfect crystal."]}}